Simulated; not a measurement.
{"formula": "Sr4Y2Fe6O15", "space_group": "Fmm2", "property": "band gap", "method": {"name": "HSE06, without phonons or spin–orbit coupling", "program": "dft", "known_error": "In our tests on 44 magnetic insulators of 3d metals, HSE06 missed the measured gap, mostly an edge of absorption, by 0.7 eV on average, and was usually too wide."}, "notes": ["Whether the gap is direct is left open, since the calculated cell is nearly 2 copies of a smaller one, whose bands it folds together.", "The remaining notes are on the crystal's structure and ground state.", "r²SCAN+U can choose the wrong magnetic order, or give one to a crystal that really has none.", "With a U, an order of the d orbitals can distort a crystal far more than it really does."], "caution": "The crystal's structure or ground state is in some doubt; see the notes after the results.", "structure": {"cell": {"a": 7.597, "b": 7.726, "c": 23.801}, "sites": [["Sr", "8c", 0, 0.2306, 0], ["Sr", "8c", 0, 0.2329, 0.1568], ["Y", "8c", 0, 0.2493, 0.3294], ["Fe", "8d", 0.2444, 0, 0.4107], ["Fe", "8d", 0.2445, 0, 0.5773], ["Fe", "8d", 0.245, 0, 0.7482], ["O", "4a", 0, 0, 0.0814], ["O", "4a", 0, 0, 0.2661], ["O", "4a", 0, 0, 0.383], ["O", "4a", 0, 0, 0.7776], ["O", "4a", 0, 0, 0.8964], ["O", "8b", 0.25, 0.25, 0.0775], ["O", "8b", 0.25, 0.25, 0.2704], ["O", "8b", 0.25, 0.25, 0.3892], ["O", "8d", 0.2244, 0, 0.4882], ["O", "8d", 0.2279, 0, 0.671]], "relaxed_in": "r²SCAN+U (U = 2.5 eV on Fe)", "starting_structure": "a calculated one from the Materials Project"}, "values": {"band_gap_eV": 1.44, "gap_type": null, "least_direct_gap_eV": null, "sizes_of_the_largest_moments_within_atomic_spheres_μB": {"Fe": 3.75, "O": 0.25}}, "ground_state": {"method": "r²SCAN+U", "program": "dft", "energy_above_hull_meV_per_atom": 63, "band_gap_eV": 0.92, "magnetic_order": "antiferromagnetic"}, "notes_on_the_results": {"notes": ["The remaining notes are on the crystal's structure and ground state.", "The crystal's structure is within 0.1 Å of space group Fmmm.", "The crystal's relaxation began in space group Fmmm with 27 atoms in the primitive cell, and didn't keep that symmetry.", "The lowest calculated mixture of competing phases rests on the fitted energy of Fe, with which that metal's compounds are usually off by 0.1 eV for each of its atoms, and seldom by over 0.3. Alloys and other metal-rich compounds of Fe are left out in r²SCAN+U, and one of them might lower the mixture."]}, "run_times": {"this_property": ["HSE06 single point with band energies (27 atoms, 30 k-points, bands at 5 k-points, spin-polarised): 2.7 min on 16 vCPUs (AMD EPYC)."]}}